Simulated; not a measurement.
{"step": "Ir(EtCp)* + O* → Ir(cyclo[C(CHCH3)CHCHCHCH])* + OH*", "abbreviations": {"EtCp": "ethylcyclopentadienyl, C7H9"}, "face": "Ir(111)", "about": "Part of a network of reactions for the thermal atomic layer deposition of Ir on itself. The slab was cut from the crystal at rev-vdW-DF2's lattice (a = 3.859 Å), and is 11.1 Å thick, with its lowest 67% of atoms held. In rev-vdW-DF2's tests of this slab with Cl, CO and an adatom, a finer k-mesh than the energies' moved an energy of adsorption by up to 0.02 eV (1.0%), a wider cell (where the site was the same) by 0.05 eV (2.3%), and more held layers by 0.06 eV (2.9%), where the percentages are of those energies' mean size.", "method": "Plane-wave PAW DFT in our DFT code. rev-vdW-DF2 made the structures and vibrations, from starts that learned potentials proposed, and r²SCAN+rVV10, optB88-vdW and RPBE are single points on those structures. optB88-vdW is close kin to rev-vdW-DF2, so their agreement shows little, and RPBE has no dispersion, so it binds large fragments too weakly. A star marks what is adsorbed. Each fragment is alone in its cell on a clean face, where a film that grows is crowded and rough. Energies are electronic, with no zero-point energy unless they say so. The slab is Ir96, with its lowest 64 atoms held, in a cell of 1.03 nm² by 30 Å, with a dipole correction. Its k-mesh is 2×2 shifted for structures and 3×3 shifted for energies, which are extrapolated from a Gaussian smearing of 0.2 eV. Each energy had a search for lower electronic states. rev-vdW-DF2's also tested for a magnet, and the other methods have spin only where it found one. Wavenumbers are with the slab held still, so by the reduced mass the stretch of a bond to one of its atoms is too low, by up to about half where that atom is much the lighter. Reactants and products are each at their lowest found, and apart, from runs that aren't among those timed here. Atoms count as bonded within 1.22 times the sum of their covalent radii plus 0.1 Å, and hollows of different stacking aren't told apart.", "search": "The learned potential PET-MAD began 18 scans and 40 guesses with the bonds half made, and refined the lowest, which it also tried at 24 other places. Another learned potential climbed from 32 copies of the lowest tops. DFT tried 2 of the lowest paths, and a lower one may exist. Moves between sites and conformers are taken to be faster than the step. One calculator jumped between all these structures, which is the likely cause of any warning on its trajectory's energy.", "known_errors": ["Against 15 barriers of small molecules on Ru, Rh, Ir and NiAl, derived from measurements (three are those of functionals that match molecular beams, one of them RPBE), the mean absolute error was 0.41 eV (46% of the mean size) in rev-vdW-DF2, 0.50 (55%) in r²SCAN+rVV10, 0.35 (39%) in optB88-vdW and 0.16 (18%) in RPBE. On average rev-vdW-DF2 put the 7 from the gas 0.56 eV (77%) too low, the 5 splittings on the surface 0.29 eV (31%) too low and the 3 recombinations 0.28 eV (22%) too high. In rev-vdW-DF2, 29 differences between them of over 0.2 eV (0.87 on average) were 58% off, and 86% had the right sign. So rev-vdW-DF2 missed our pass mark (0.2 eV and 25%, with differences under 50% off and 85% right in sign). RPBE met it. Trends between faces are barely tested. No measured case had a halogen, a precursor or a large ligand, or was on Mo or a silicide.", "In all 26 whole reactions that were checked against tabulated enthalpies (of metal halides, carbonyls and RuO₄), all four methods put the way from the gaseous precursor to the film too far uphill, by a mean 1.6 to 1.9 eV a molecule (47% to 57% of the mean size). Their spread doesn't show this error, and how it's shared among the steps is unknown.", "A random 162 steps were searched again on PET-MAD alone, about three times as hard and from another seed. In rev-vdW-DF2 its top was over 0.1 eV lower (about 14% of a typical barrier) in 24, and that much higher in 11. Only 10 of the lower ones were converged saddles that lead to the products, and those were at most 0.5 eV lower.", "As a test of the program alone, VASP made r²SCAN+rVV10 single points on the same structures for 1099 steps of smaller fragments without spin. Its barriers differed from our DFT code's by a mean 0.004 eV (0.6% of their mean size), and by at most 0.03."], "outcome": "The top is a saddle that was converged on DFT's forces, with a negative curvature along its mode. DFT relaxations from its two sides gave the structures before and after it. Those could stop at 0.05 eV/Å, so either may be a shelf and no true minimum.", "top_above_the_reactants_eV": {"rev-vdW-DF2": 1.2, "r²SCAN+rVV10": 1.27, "optB88-vdW": 1.23, "RPBE": 1.28, "range": "0.08 eV, 6% of their mean size (0.07 eV without RPBE)"}, "reaction_energy_eV": {"rev-vdW-DF2": 0.42, "r²SCAN+rVV10": 0.33, "optB88-vdW": 0.48, "RPBE": 0.81, "range": "0.48 eV, 94% of their mean size (0.15 eV without RPBE)", "signs": "agree"}, "rates": {"about": "By transition-state theory, at kT/h over the highest in free energy of the top and the two sides, with no tunnelling, diffusion or count of equivalent paths. Where two fragments meet, a constant is per site, and is to be multiplied by both coverages. The adsorbate's atoms vibrate harmonically on a rigid slab, with imaginary modes and those under 50 cm⁻¹ raised to that, which understates the entropy of what is loosely bound.", "°C": [200, 300, 400], "forward": {"rev-vdW-DF2_zero_point_change_to_the_top_eV": -0.16, "rev-vdW-DF2_prefactor_over_the_top_at_300_°C_per_s": "3.9e+12", "log10_rate_constant_per_s": {"rev-vdW-DF2": [1.4, 3.4, 4.8], "r²SCAN+rVV10": [0.6, 2.8, 4.3], "optB88-vdW": [1.1, 3.1, 4.6], "RPBE": [0.6, 2.7, 4.2], "range": [0.8, 0.7, 0.6], "range_without_RPBE": [0.8, 0.6, 0.5]}}, "backward": {"rev-vdW-DF2_zero_point_change_to_the_top_eV": -0.13, "rev-vdW-DF2_prefactor_over_the_top_at_300_°C_per_s": "2.5e+13", "log10_rate_constant_per_s": {"rev-vdW-DF2": [6.4, 7.6, 8.5], "r²SCAN+rVV10": [4.7, 6.3, 7.4], "optB88-vdW": [6.7, 7.9, 8.8], "RPBE": [9.7, 10.4, 10.9], "range": [5.0, 4.1, 3.5], "range_without_RPBE": [2.0, 1.6, 1.4]}}}, "in_rev-vdW-DF2": {"apart": {"Ir(EtCp)*": "Ir to 3 Ir", "O*": "O to 3 Ir", "Ir(cyclo[C(CHCH3)CHCHCHCH])*": "Ir to 3 Ir; C to 1 Ir", "OH*": "O to 2 Ir"}, "along_the_path": {"before": {"eV_against_the_top_on_the_structures_mesh": -1.18, "parting_C6–H8_Å": 1.1, "forming_H8–O18_Å": 2.33, "bonded": "Ir to 3 Ir; O to 3 Ir"}, "top": {"eV_against_the_top_on_the_structures_mesh": 0.0, "parting_C6–H8_Å": 1.58, "forming_H8–O18_Å": 1.09, "bonded": "Ir to 3 Ir; O to 2 Ir"}, "after": {"eV_against_the_top_on_the_structures_mesh": -0.26, "parting_C6–H8_Å": 2.68, "forming_H8–O18_Å": 0.99, "bonded": "Ir to 3 Ir; O to 2 Ir"}}, "at_the_top": {"bonds_to_the_slab_Å": {"Ir1–Ir(s)": [2.51, 2.55, 2.57], "O18–Ir(s)": [2.1, 2.15]}, "own_bonds_Å": {"C2–C6": 1.51, "Ir1–C9": 2.38, "C6–C9": 1.41, "Ir1–C10": 2.22, "C9–C10": 1.46, "Ir1–C12": 2.21, "C10–C12": 1.43, "Ir1–C14": 2.2, "C12–C14": 1.44, "Ir1–C16": 2.22, "C9–C16": 1.46, "C14–C16": 1.43}, "bader_charge_e": -0.3, "bader_charges_e": {"Ir1": 0.24, "C2": 0.03, "C6": -0.1, "C9": -0.04, "C10": -0.1, "C12": -0.08, "C14": -0.08, "C16": -0.1, "O18": -0.94}, "work_function_eV": {"clean": 5.75, "with_it": 4.3}, "d_band_centre_of_the_bonded_atoms_when_clean_eV": -2.13, "largest_move_of_a_slab_atom_Å": 0.11, "wavenumbers_cm-1": "476i 43 54 58 78 100 126 136 153 208 231 292 307 327 359 429 453 510 547 611 679 796 806 821 859 878 881 900 982 1010 1012 1030 1040 1043 1066 1177 1232 1287 1330 1356 1364 1384 1406 1435 1437 1619 2905 2958 3010 3024 3131 3139 3147 3155", "structure_Å": "Ir1 0.00 0.00 1.97; C2 3.50 1.45 4.09; H3 3.69 1.02 5.10; H4 4.19 2.29 3.95; H5 3.77 0.68 3.35; C6 2.07 1.89 3.93; H7 1.80 2.89 4.29; H8 2.20 2.52 2.49; C9 1.02 0.95 3.90; C10 1.11 -0.51 3.82; H11 2.04 -1.08 3.81; C12 -0.20 -1.07 3.90; H13 -0.44 -2.13 3.93; C14 -1.15 0.01 3.85; H15 -2.23 -0.08 3.84; C16 -0.40 1.24 3.77; H17 -0.83 2.23 3.70; O18 2.53 2.94 1.54; Ir(s) -1.45 -0.89 0.06; Ir(s) 1.40 -0.92 0.05; Ir(s) -0.09 1.57 0.02; Ir(s) 2.70 1.49 0.03; Ir(s) 1.29 3.88 0.05"}}, "run_times": ["a search for a fragment's poses with the learned potential PET-MAD (113 atoms): 381 s on 16 vCPUs (AMD EPYC).", "a search for a step's saddles with the learned potential PET-MAD (114 atoms): 2,041 s on 16 vCPUs (AMD EPYC).", "rev-vdW-DF2 search for a saddle and its ends in our DFT code, with the learned potential PET-MAD choosing the steps (114 atoms): 1,496 s on 16 vCPUs (AMD EPYC).", "rev-vdW-DF2 relaxation of a slab in our DFT code (96 atoms): 58 s on 16 vCPUs (AMD EPYC).", "rev-vdW-DF2 single point on a slab in our DFT code, with a search for lower electronic states, 3 runs (96 to 114 atoms): 37 to 558 s each on 16 vCPUs (AMD EPYC).", "r²SCAN+rVV10 single point on a slab in our DFT code, with a search for lower electronic states, 2 runs (96 to 114 atoms): 276 to 390 s each on 16 vCPUs (AMD EPYC).", "optB88-vdW single point on a slab in our DFT code, with a search for lower electronic states, 2 runs (96 to 114 atoms): 70 to 112 s each on 16 vCPUs (AMD EPYC).", "RPBE single point on a slab in our DFT code, with a search for lower electronic states, 2 runs (96 to 114 atoms): 52 to 91 s each on 16 vCPUs (AMD EPYC).", "searches for saddles and their ends with a learned potential, and not DFT (114 atoms): 19 s on one shared H100.", "rev-vdW-DF2 force constants of an adsorbate by finite differences in our DFT code, 3 runs (114 atoms): 1,047 to 1,330 s each on 16 vCPUs (AMD EPYC)."]}